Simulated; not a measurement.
{"formula": "PdAu2Te6", "space_group": "P-31m", "property": "plasma frequency and Fermi velocity", "method": {"name": "r²SCAN+rVV10", "program": "The DFT code and BoltzTraP2 26.3.1", "known_error": "In our tests on 28 metals, its plasma frequencies missed the measured ones by 13% in the median and were mostly too high, most of all in the magnets Fe and FeSn, at 1.7 and 2.6 times the measured."}, "notes": ["BoltzTraP2 interpolated the bands from 805 irreducible k-points. The sums over the Fermi surface are at 300 K, without spin–orbit coupling. The plasma frequency is Drude's, unscreened. All electrons are taken to have one mean free path λ, which isn't calculated. Correlations that make electrons heavier are left out."], "values": {"plasma_frequency_eV": 6.2, "rms_fermi_velocity_1e5_m_per_s": 8.64, "resistivity_times_mean_free_path_1e-16_ohm_m2": 12.2, "lowest_plasma_frequency_eV": 5.93, "highest_plasma_frequency_eV": 6.71, "resistivity_times_mean_free_path_along_best_axis_1e-16_ohm_m2": 10.7, "resistivity_times_mean_free_path_along_worst_axis_1e-16_ohm_m2": 13.0}, "structure": {"cell": {"a": 7.167, "c": 5.128}, "sites": [["Pd", "1a", 0, 0, 0], ["Au", "2c", "1/3", "2/3", 0], ["Te", "6k", 0.3217, 0, 0.2818]], "relaxed_in": "r²SCAN+rVV10", "starting_structure": "a calculated one from the Alexandria database"}, "ground_state": {"method": "r²SCAN+rVV10", "program": "dft", "energy_above_hull_meV_per_atom": 7, "magnetic_order": "none"}, "notes_on_the_results": {"notes": ["The plasma frequency is 5.93 eV in the ab plane and 6.71 along c, with a root mean square of 6.20. On their own k-mesh, these sums have 0.50 states per eV and atom at the Fermi level.", "The resistivity times λ is 13.0 × 10⁻¹⁶ Ω m² in the ab plane and 10.7 along c, with a harmonic mean of 12.2."]}, "run_times": {"this_property": ["r²SCAN+rVV10 single point with band energies, 7 runs (9 atoms, 288 k-points): from 9 s (bands at 44 k-points) to 34 s (bands at 320 k-points) on 16 vCPUs, summing to 2.1 min.", "BoltzTraP2, band interpolation and Boltzmann transport, 4 runs (9 atoms): from 14 s (8 bands, 126 irreducible k-points) to 22 s (8 bands, 805 irreducible k-points) on 4 vCPUs, summing to 74 s.", "Together these used 39 vCPU-minutes."]}}